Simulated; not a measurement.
{"formula": "Y3RuSn3", "space_group": "C2/m", "property": "Mössbauer parameters", "of": {"nucleus": "119Sn"}, "method": {"name": "r²SCAN", "program": "dft", "known_error": "In our tests its isomer shifts missed 27 measured ones by 0.12 mm/s on average, and its splittings were typically a quarter off, and too large for tin(II)."}, "notes": ["The parameters are for atoms at rest. Velocities are for the γ ray of 23.87 keV. The splitting has the sign of eQVzz, for the excited level's tabulated quadrupole moment Q of −132 mb (Stone, IAEA, INDC(NDS)-0833, 2021). A site's number counts its element's sites in the structure's order.", "The hyperfine field rests on the calculated magnetic order, leaves out its orbital and dipolar parts, and isn't given as a value. At Sb in Pd₂MnSb it was 15% too large (Phys. Rev. C 13, OSTI 7362589).", "The isomer shift is against CaSnO₃ or SnO₂, from the density at the nucleus by a straight line that is fitted to the measured shifts of 27 sites. How well it ranks similar crystals hasn't been tested.", "Spin–orbit coupling is left out, which can move the gradients at and beside Sn. In our tests it moved some heavy elements' by next to nothing, and Bi's in Bi₂Se₃ by over half.", "The gradients are those of the magnetic state, whose order, uneven filling of the orbitals or slight distortion can give a site a gradient or an asymmetry that the structure's symmetry forbids."], "caution": "The crystal's structure or ground state is in some doubt; see the notes after the results.", "values": {"sites": {"Sn1": {"isomer_shift_mm_per_s": 1.75, "quadrupole_splitting_mm_per_s": -1.45, "Vzz_1e21_V_per_m2": 16.1, "asymmetry": 0.72, "Vzz_axis": "at 73° to its shortest bond (to Ru)", "contact_hyperfine_field_T": null}, "Sn2": {"isomer_shift_mm_per_s": 1.89, "quadrupole_splitting_mm_per_s": 1.07, "Vzz_1e21_V_per_m2": -12.4, "asymmetry": 0.49, "Vzz_axis": "along b", "contact_hyperfine_field_T": null}, "Sn3": {"isomer_shift_mm_per_s": 1.78, "quadrupole_splitting_mm_per_s": -1.43, "Vzz_1e21_V_per_m2": 17.1, "asymmetry": 0.22, "Vzz_axis": "towards a neighbouring Sn", "contact_hyperfine_field_T": null}}, "mean_isomer_shift_mm_per_s": 1.8}, "structure": {"cell": {"a": 11.139, "b": 4.441, "c": 15.002, "beta": 108.68}, "sites": [["Y", "4i", 0.0216, 0, 0.3822], ["Y", "4i", 0.1009, 0, 0.9225], ["Y", "4i", 0.2361, 0, 0.2419], ["Ru", "4i", 0.2596, 0, 0.6163], ["Sn", "4i", 0.3506, 0, 0.4638], ["Sn", "4i", 0.3756, 0, 0.923], ["Sn", "4i", 0.4776, 0, 0.7652]], "relaxed_in": "r²SCAN", "starting_structure": "a calculated one from the Alexandria database"}, "ground_state": {"method": "r²SCAN", "program": "dft", "energy_above_hull_meV_per_atom": 24, "magnetic_order": "ferromagnetic", "kind_of_order_is_decided_in_this_method": false}, "notes_on_the_results": {"notes": ["At Sn1 the calculation gives a contact hyperfine field of +0.4 T, counted as positive along the crystal's net spin moment.", "At Sn2 the calculation gives a contact hyperfine field of −5.1 T, counted as positive along the crystal's net spin moment.", "At Sn3 the calculation gives a contact hyperfine field of −0.5 T, counted as positive along the crystal's net spin moment.", "By Löwdin's projections, Sn1's valence shell holds 1.33 s and 2.90 p electrons, of which the p orbital along the axis of Vzz holds 0.87 electrons, and the two across it 1.01 each on average; Sn2's valence shell holds 1.35 s and 3.08 p electrons, of which the p orbital along the axis of Vzz holds 1.16 electrons, and the two across it 0.96 each on average; Sn3's valence shell holds 1.33 s and 3.14 p electrons, of which the p orbital along the axis of Vzz holds 0.89 electrons, and the two across it 1.12 each on average. These counts move charge from anions to cations, so they compare only between sites with like neighbours, and to about 0.03 electron. In our tests such counts followed large changes of a gradient, but not always those of about 10%. In a few test crystals an s electron was worth about +3.6 mm/s of shift, and a p electron −0.4.", "The remaining notes are on the crystal's structure and ground state.", "The magnetic order is undecided, since the lowest states are too close to rank with confidence. DFT often gives a metal weak moments that the real one lacks, so this one's may not be real."]}, "run_times": {"this_property": ["r²SCAN single point with electric field gradients, 2 runs (14 atoms, spin-polarised): 73 s (288 k-points) and 3.4 min (576 k-points) on 16 vCPUs.", "r²SCAN single point (14 atoms, 288 k-points, spin-polarised): 91 s on 16 vCPUs (AMD EPYC).", "Together these used 97 vCPU-minutes."]}}